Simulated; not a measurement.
{"title": "Selective deposition: Ru(tmm)(CO)₃ [tricarbonyl(trimethylenemethane)ruthenium] on a layer of the inhibitor SiMe₂(nBu)(NMe₂) [butyl(dimethylamino)dimethylsilane] on methylated amorphous SiO₂ (a model of SiOCH), with 2.8 Si–CH₃ and 1.4 OH per nm²", "layer": {"each_molecule_binds_by": "SiMe₂(nBu)(NMe₂) + H* → SiC₆H₁₅* + C₂H₇N", "molecules_in_the_full_cell": 1, "molecules_per_nm2": 0.7, "note": "The layer is taken as given here, whether or not it would form and last at a process's temperature."}, "notation": "A star marks what is bound to the surface, and an inhibitor's group is written as its formula in square brackets.", "series": [{"series": "Selective deposition: Ru(tmm)(CO)₃ [tricarbonyl(trimethylenemethane)ruthenium] on a layer of SiMe₂(nBu)(NMe₂) [butyl(dimethylamino)dimethylsilane] on each surface", "what_changes": "the surface"}, {"series": "Selective deposition: each precursor on a layer of SiMe₂(nBu)(NMe₂) [butyl(dimethylamino)dimethylsilane] on methylated amorphous SiO₂ (a model of SiOCH), with 2.8 Si–CH₃ and 1.4 OH per nm²", "what_changes": "the precursor"}, {"series": "Selective deposition: Ru(tmm)(CO)₃ [tricarbonyl(trimethylenemethane)ruthenium] on a layer of each inhibitor on methylated amorphous SiO₂ (a model of SiOCH), with 2.8 Si–CH₃ and 1.4 OH per nm²", "what_changes": "the inhibitor"}], "method": {"slab": "The slab was cut from a glass that the learned potential PET-MAD-S 1.6 quenched from the melt, and that r²SCAN+rVV10 relaxed to zero stress. Its lower part is held, and the cut bonds there are capped with H or OH. That potential chose which silanols to condense, and CH₃ then took the place of four of the six OH that were left. One OH lies in the open, and the other is sheltered, on a Si that also bears a CH₃. r²SCAN+rVV10 relaxed that, and found none of a learned potential's annealed forms lower. Learned potentials proposed the layer's packing. For this record DFT relaxed all but the 34 held atoms of the slab's 130 (Si₃₀C₁₀H₃₄O₅₆), in a periodic cell of 12.05 by 12.04 Å at 91° (1.45 nm²) that is 27.5 Å high.", "dft": "Plane-wave PAW DFT, with a cutoff of 540 eV (around which the plane waves fade out), the Γ point alone, Gaussian smearing of 0.01 eV and a dipole correction. Each gas is one molecule in a box, at the same cutoff. Structures were converged on r²SCAN+rVV10's own forces, to 0.05 eV/Å, or at worst 0.1, unless a doubt says otherwise, by our optimiser, in which a learned potential only chooses the next point. Each energy is then a single point with a search for lower electronic states, magnetic ones included. The values in HSE06-D3(BJ), optB88-vdW, rev-vdW-DF2 and ωB97M-V are such single points on r²SCAN+rVV10's structures, and not those methods' own minima or saddles.", "search": "The structures were proposed by the potential PET-MAD (PET-MAD-S 1.6, learned from r²SCAN without spin), with D3(BJ) added. For binding, the whole precursor was dropped on the layer from up to 32 starts, and the lowest were briefly annealed with the layer. A reaction's own start counts as bound too, unless the potential's way in to it has a hump that would hinder it. A lower start behind such a hump is noted, or listed as a reaction if it binds by over 1.8 eV. Each search's energies count from the lowest, in DFT, of a few forms of the layer alone, among them any lower one that it had itself made. These reactions were searched, unless a note says otherwise: the sort that is fastest on the clean face and up to two others, at the roomiest places that the layer leaves, and the likeliest of a few sorts of attack on the inhibitor. For each, the precursor was lowered into the layer from up to 32 starts, held with its bonds half made, and annealed. The lowest structures were climbed to saddles, or scanned along those bonds. Where the top was low, the precursor was also drawn back out by stages, to look for a higher point on its way in. DFT then converged the best path's top and its products, but didn't follow the path between them. A saddle has a negative curvature in DFT along the reacting bonds, and may have soft unstable motions besides. Where none was reached, the top is a structure that springs held, without the springs' energy, which can lie above or below the true saddle. Where the way in has a top too, the values are for the one whose free energy at 500 K is estimated to be higher, and each rate takes whichever is higher by its own method and temperature. A second learned potential also annealed some of the best structures, and its structure is used where DFT found that clearly lower. A lower pose or path, or another reaction altogether, may exist.", "states": "All of these are r²SCAN+rVV10's, unless a key names another method. An atom's number is its place in the cell, and a bonded neighbour is any atom within about 1.3 times the sum of the covalent radii, which at a saddle can be a mere contact. Energies count from the surface before the step, with any arriving gas far away. A slab's gap and edges are those of the whole thin slab at its k-points, surface states and underside included, so they aren't the material's own. The dipole is the whole cell's, and is positive where its positive end is on top. The room above a site is the mean distance to the inhibitors' nearest heavy atom from points 1.5, 3 and 4.5 Å above it, each counted up to 6 Å. Positions are those of the precursor and the atoms that hold it, with the vacuum along +z.", "rates": "Rates are by transition-state theory, from each named method's energies on r²SCAN+rVV10's structures, with a value for each temperature. The spread is the range of the methods' logarithms. rev-vdW-DF2 and optB88-vdW are close kin, so their agreement shows little. Gases are ideal, with their translation, rigid rotation, symmetry number and spin. Estimated vibrations come from a rule of ours, which turns a gas's rigid motions into soft vibrations and is fitted to calculated ones, so their prefactors are only typical ones. On 919 calculated states, most of them outside that fit, it misses the free energy's thermal part by 12% on average (about 13-fold in a rate at 280 °C), and by far more with bulky ligands, so it's shifted to match a like calculated state where there is one. For a bulky precursor that is bonded or reacting on an insulator's layer, that shift instead comes from fits of ours to how tightly its structure is held, made on about 4,000 calculated states. With each face left out in turn, they miss those states' thermal part by 5% on average (about threefold in a rate at 250 °C). They're less sure in the most crowded states, and at a top that is no saddle. Every site is taken to cover 0.2 nm², to match the calculated one, to ignore its neighbours and to trap each molecule that strikes it while it's empty. Desorption follows from that by detailed balance. “At once” marks a constant over kT/h, about 10¹³ s⁻¹, where this theory fails and no spread is given. A reaction's rate is how fast an unreacted site is converted for good, if that were its only reaction. A product can fall back until its by-product leaves, or until a further step uses it up, which is assumed to take a second. Only the time that a site spends unreacted is counted, so a rate can exceed that step's. The rate includes the wait for a molecule, so it can't exceed the collisions, and methods that all reach that limit may still differ on the barrier. Tunnelling, other conformers and a weakly bound molecule's free gliding are left out, so the spread isn't the whole error. These are single steps on an ideal face, and not rates of growth."}, "known_errors": ["This method's transition states missed our check against measurements: r²SCAN+rVV10 put 18 of 19, mostly of small molecules on silicon and metals, lower against the gas than experiments do, and was off by 0.38 eV on average (76% of their mean size, or 3.7 decades in a rate at 250 °C), and rev-vdW-DF2 by 0.30 eV (59%). A second check judged r²SCAN+rVV10's mean errors by pass marks that we fixed beforehand. Its measurements are mostly of small molecules, and its desorptions mostly of weakly bound ones, near 200 K. The 55 free-energy barriers to desorption from metals were 22% off, mostly too high, which passes, but is no better than guessing one value for all (rev-vdW-DF2 was 30% off, mostly too low, and misses). Without Au and Ag r²SCAN+rVV10's error is 32%, which would miss. The 31 on bare oxides and graphite were 18% off, which passes (rev-vdW-DF2 was 29% off, and misses). The 20 prefactors of desorption were 1.5 decades off, mostly too high, which only just passes, but is no better than guessing one value for all. The 16 free-energy barriers to a first reaction on metals were 26% off, mostly too low, which misses (rev-vdW-DF2 was 26% off, mostly too low, and misses). The 14 free-energy barriers to a layer's decomposition on metals were 51% off, mostly too high, which misses, and is no better than guessing one value for all (rev-vdW-DF2 was 50% off, and misses). The worst was four times too high, in a perfect layer that left its fragments no free site, and 3 more layers gave no value. The 10 chances that a precursor reacts at a collision were 4.2 decades off, too high in 8, which misses, and is no better than guessing one value for all (rev-vdW-DF2 was 4.0 decades off, too high in 8, and misses). About half of those references are our estimates from the dose that saturates a face, whereas the calculation is for its best site. The 12 chances that H₂ or CH₄ reacts at a collision with a metal were 1.6 decades off, too high in 12, which passes (rev-vdW-DF2 was 1.0 decades off, too high in 10, and passes). The 43 full layers' densities were 27% off, which misses. On metals the outcome was right for 42 of 43 molecules that react on heating, and 18 of 27 that leave whole, which misses. Another 5 of its slowest cases hadn't ended. No rate was checked for a precursor of Mo, Ru or Hf, on a native oxide, or for any precursor on a layer.", "The layer is one packing in a small periodic cell, on an ideal slab, and a missing molecule repeats in every cell. A real layer has a range of gaps, and boundaries and dirt, and can spread aside to make room. A co-reactant can also change it, as by hydrolysing a silane's remaining ligands. So these numbers don't say whether a real film grows. No barrier in a layer has been checked against a measurement.", "Forty cases on layers were searched again, from another seed and with twice the effort. In r²SCAN+rVV10, 76 bound states moved by 0.06 eV on average (5% of the binding), and three were lower by 0.2 to 0.9 eV. 126 reactions' tops moved by 0.15 eV (13% of their mean distance from the gas's level): 12 were lower by 0.2 to 1.3 eV, and 14 higher by 0.2 to 1.0. So the fastest rate at 250 °C moved over a hundredfold on 17 of 75 faces. Both searches share their potentials and their rules for sites, and can miss the same path.", "Outside the rates, energies are electronic ones, extrapolated to no smearing, with no zero-point, thermal or entropy terms and no spin–orbit coupling. They hold for this slab and coverage, and the slab's size wasn't varied for this case.", "These are calculated steps on ideal slabs, and no forecast of whether or where a film grows, even where the methods agree. A rule that we built on such steps called 22 of 50 published cases of selective deposition rightly (44%), where always saying “no selectivity” gets 25.", "The SiOCH slab may not be in its lowest form. "], "doubts": ["This is one patch of 1.5 nm² of one glass, whose sites differ from each other and from other patches'. It has strained small rings, and hollows about 5 Å deep. Its methyls are all on top, where a real low-k film also has them inside, and often pores."], "on_the_full_layer": {"the_layer_alone": {"room_above_the_roomiest_site_Å": 5.3, "gap_eV": {"r²SCAN+rVV10": 5.35, "HSE06-D3(BJ)": 6.21}, "band_edges_from_the_vacuum_eV": {"r²SCAN+rVV10": {"highest_filled": -6.58, "lowest_empty": -1.23}, "HSE06-D3(BJ)": {"highest_filled": -7.21, "lowest_empty": -1.0}}, "dipole_e_Å": 0.0}, "binding": {"value": {"quantity": "adsorption energy of the whole precursor, which is negative where it binds", "eV": {"r²SCAN+rVV10": -0.64, "HSE06-D3(BJ)": -0.67, "optB88-vdW": -0.83, "rev-vdW-DF2": -0.53, "ωB97M-V": -0.7}, "agreement": "The slab's 5 methods with dispersion agree on the sign, and span 0.30 eV, or 47% of r²SCAN+rVV10's value."}, "held_by": "no bond or hydrogen bond, going by distances", "shortest_distances_Å": {"its O to the face's Si": 3.32}, "height_of_its_Ru_above_the_undisturbed_layer's_highest_heavy_atom_Å": -0.4, "bader_charge_of_the_bound_molecule_e": -0.02}, "reactions": [{"sort": "addition of the face's O–H to its tmm ligand and its Ru", "equation": "O–H* + Ru(tmm)(CO)₃ → O–Ru(CO)₃(tmm·H)*"}, {"sort": "loss of its CO to the gas", "equation": "Ru(tmm)(CO)₃ → Ru(tmm)(CO)₂* + CO"}], "not_searched": ["No attack on the inhibitor was searched, since none of the usual sorts suits it and this precursor."], "rates": {"celsius": [150, 250, 350], "gas_pressure_Pa": 10, "log10_collisions_with_a_site_per_second": [4.2, 4.2, 4.1], "the_whole_molecule": {"vibrations": "estimated", "entropy_of_adsorption_J_per_mol_K_at_250_C_and_1_bar": -184, "desorption": {"log10_prefactor_per_second_at_250_C": 17.6, "arrhenius_activation_energy_eV_at_250_C": {"r²SCAN+rVV10": 0.53, "optB88-vdW": 0.72, "HSE06-D3(BJ)": 0.56, "ωB97M-V": 0.58}, "log10_rate_constant_per_second": {"r²SCAN+rVV10": [11.2, 12.5, "at once"], "rev-vdW-DF2": [12.6, "at once", "at once"], "optB88-vdW": [9.0, 10.7, 11.7], "HSE06-D3(BJ)": [10.9, 12.2, 13.0], "ωB97M-V": [10.6, 11.9, 12.8], "spread": [3.6, null, null]}}, "log10_share_of_sites_taken_if_it_did_not_react": {"r²SCAN+rVV10": [-7.0, -8.3, -9.1], "rev-vdW-DF2": [-8.3, -9.4, -10.0], "optB88-vdW": [-4.8, -6.5, -7.6], "HSE06-D3(BJ)": [-6.7, -8.0, -8.9], "ωB97M-V": [-6.4, -7.8, -8.7], "spread": [3.5, 2.9, 2.4]}}, "reactions": [{"equation": "O–H* + Ru(tmm)(CO)₃ → O–Ru(CO)₃(tmm·H)*"}, {"equation": "Ru(tmm)(CO)₃ → Ru(tmm)(CO)₂* + CO"}]}}, "run_times": ["annealing of the layer with the learned potential PET-MAD and D3(BJ) (130 atoms): 355 s on 16 vCPUs (Intel Xeon).", "search for the precursor's poses on the layer with the learned potential PET-MAD and D3(BJ) (147 atoms): 574 s on 16 vCPUs (Intel Xeon).", "search for the precursor's reaction in the layer with the learned potential PET-MAD and D3(BJ), 2 runs (147 atoms): 2,049 to 2,610 s each on 16 vCPUs (Intel Xeon).", "r²SCAN+rVV10 relaxation of a molecule in the DFT code, with the learned potential PET-MAD choosing the steps, 2 runs (2 to 17 atoms): 14 to 42 s each on 8 vCPUs (AMD EPYC).", "r²SCAN+rVV10 single point of a molecule in the DFT code, with a search for lower electronic states, 2 runs (2 to 17 atoms): 18 to 45 s each on 8 vCPUs (AMD EPYC).", "r²SCAN+rVV10 relaxation, with the learned potential PET-MAD choosing the steps, 9 runs (130 to 147 atoms): 19 to 132 s each on 16 vCPUs (AMD EPYC, Intel Xeon).", "anneals by molecular dynamics, and relaxations with a learned potential, and not DFT, 4 runs (147 atoms): 180 to 272 s each on one shared H100.", "r²SCAN+rVV10 single point, with a search for lower electronic states, 7 runs (130 to 147 atoms): 51 to 149 s each on 16 vCPUs (AMD EPYC, Intel Xeon).", "r²SCAN+rVV10 search for a saddle in the DFT code, with the learned potential PET-MAD choosing the steps, 3 runs (147 atoms): 103 to 431 s each on 16 vCPUs (AMD EPYC).", "rev-vdW-DF2 single point, with a search for lower electronic states (130 atoms): 30 s on 16 vCPUs (AMD EPYC).", "optB88-vdW single point, with a search for lower electronic states (130 atoms): 59 s on 16 vCPUs (Intel Xeon).", "HSE06-D3(BJ) single point, with a search for lower electronic states (130 atoms): 187 s on 16 vCPUs (AMD EPYC).", "ωB97M-V single point, with a search for lower electronic states (130 atoms): 444 s on 16 vCPUs (AMD EPYC).", "rev-vdW-DF2 single point of a molecule in the DFT code, with a search for lower electronic states, 2 runs (2 to 17 atoms): 12 to 36 s each on 8 vCPUs (AMD EPYC).", "optB88-vdW single point of a molecule in the DFT code, with a search for lower electronic states, 2 runs (2 to 17 atoms): 10 to 38 s each on 8 vCPUs (AMD EPYC).", "HSE06-D3(BJ) single point of a molecule in the DFT code, with a search for lower electronic states (17 atoms): 16 s on one H200.", "ωB97M-V single point of a molecule in the DFT code, with a search for lower electronic states (17 atoms): 24 s on one H200.", "HSE06-D3(BJ) single point of a molecule in the DFT code, with a search for lower electronic states (2 atoms): 11 s on 8 vCPUs (AMD EPYC).", "ωB97M-V single point of a molecule in the DFT code, with a search for lower electronic states (2 atoms): 28 s on 8 vCPUs (AMD EPYC).", "rev-vdW-DF2 single points on 6 structures in the DFT code, with a search for lower electronic states (147 atoms): 744 s on 16 vCPUs (Intel Xeon).", "optB88-vdW single points on 6 structures in the DFT code, with a search for lower electronic states (147 atoms): 283 s on 16 vCPUs (AMD EPYC).", "HSE06-D3(BJ) single points on 6 structures in the DFT code, with a search for lower electronic states (147 atoms): 3,419 s on 16 vCPUs (Intel Xeon).", "ωB97M-V single points on 6 structures in the DFT code, with a search for lower electronic states (147 atoms): 4,451 s on 16 vCPUs (AMD EPYC)."]}